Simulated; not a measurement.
{"formula": "CaS", "space_group": "Fm-3m", "property": "the optical frequencies, with the atoms that move in each", "method": {"name": "lattice dynamics at Γ, starting from the crystal as relaxed in SCAN", "program": "VASP 6.6.1", "run_in": "SCAN", "as_run": ["VASP calculated the vibrations at Γ from displacements in SCAN, for the relaxed crystal."], "in_general": "The harmonic frequencies at the zone centre of the primitive cell are calculated in the ground state's own method and magnetic order, for a metal or an insulator. They leave out the longitudinal shift, anharmonicity and the rest of the zone, so they can't show that a crystal is stable. Against 15 or more crystals' measurements, r²SCAN's and HSE06's highest frequency was typically 2 or 3% off, more if soft. Our DFT code gives the force constants, or VASP the forces on displaced atoms, from which our own scripts take them. The scripts impose the crystal's symmetry and the acoustic sum rule, and find the modes."}, "notes": ["VASP calculated the vibrations at Γ from displacements in SCAN, for the relaxed crystal."], "values": {"lowest_optical_vibration_at_Γ_in_cm⁻¹": 230, "highest_vibration_at_Γ_without_the_longitudinal_shift_in_cm⁻¹": 230}, "structure": {"cell": {"a": 5.683}, "sites": [["Ca", "4a", 0, 0, 0], ["S", "4b", 0.5, 0.5, 0.5]], "relaxed_in": "SCAN", "starting_structure": "a measured one from the Crystallography Open Database"}, "notes_on_the_results": {"notes": ["Optical vibrations at Γ in cm⁻¹: 230 (×3). Its kinetic energy is 56% S and 44% Ca. In a polar crystal these are the transverse frequencies.", "Each element's frequency in cm⁻¹, if one of its atoms moved in every primitive cell, all in step, with the other atoms held, as a root mean square over sites and directions: Ca 153 and S 171. The root mean square of all the frequencies at Γ, with the three acoustic ones as zero, is 162 cm⁻¹."]}, "run_times": {"this_calculation": ["VASP, SCAN forces in one displaced cell for Γ phonons, 4 runs (2 atoms, 6×6×6 k-mesh): 15 to 23 s each on 16 vCPUs, summing to 73 s."]}}